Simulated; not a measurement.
{"formula": "Ba2ZnF6", "space_group": "I4/mmm", "property": "point defect", "of": {"defect": "Ba vacancy"}, "method": {"name": "r²SCAN supercell at one k-point, searched from several starting structures in PBEsol, corrected for its size, and set against HSE06's band edges", "program": "VASP 6.6.1, with our DFT code for the band edges and the permittivity, and pydefect 0.10.1 for the correction", "known_error": "This sort of defect wasn't checked systematically, but donors' levels deeper than 0.1 eV were 0.4 eV from measured ones on average, and anion vacancies' 0.6 eV, and localised holes were up to 0.8 eV too deep; formation energies were 0.5 eV off for Schottky and Frenkel pairs, nearly all in halides, and a like calculation of neutral oxygen vacancies was 0.8 eV off."}, "notes": ["Charges from +2 to −2 were calculated, in a supercell of 81 atoms whose images lie 11.8 Å apart. There, at one mean-value k-point, away from Γ, VASP relaxed 27 defect structures with PBEsol, and then, with r²SCAN, the best at each charge that the defect held. A relaxation stops, often at its first step in the second functional, once it is predicted to gain under 4 meV more in the first or 8 meV in the second, and that gain is counted. One that runs out of steps may have up to 50 meV left. The size correction (after Kumagai and Oba) uses a static permittivity of 14.6 to 15.9 by axis.", "The remaining notes are on the crystal's structure and ground state.", "The gap of a halide in r²SCAN is typically 25 to 35% too narrow, by our tests."], "caution": "Some of these results are doubtful; see the notes after them.", "values": {"host_band_gap_eV": 7.33, "stable_charges": [0, -1, -2], "further_charges_may_be_stable": true, "transition_levels": [{"charges": "0/-1", "above_valence_band_eV": null, "below_conduction_band_eV": null}, {"charges": "-1/-2", "above_valence_band_eV": 1.93, "below_conduction_band_eV": 5.41, "kind": "hole localised at the defect"}], "formation_energy_with_fermi_level_at_valence_band_top_eV": {"0": null, "-1": 3.33, "-2": 5.25}, "formation_energy_with_fermi_level_in_mid_gap_eV": -2.08, "growth_for_these_energies": {"favours_the_defect": "most", "chemical_potentials_from_elements_at_0_K_eV": {"Ba": -10.37}, "in_equilibrium_with": ["F₂ gas at 1000 K and 1 bar", "solid BaF₂ from the Materials Project"]}, "opposite_growth": {"chemical_potentials_from_elements_at_0_K_eV": {"Ba": -4.64}, "in_equilibrium_with": ["elemental Zn", "solid BaF₂ from the Materials Project", "solid Ba₆Zn₇F₂₆ from the Materials Project"], "adds_to_formation_energy_eV": 5.73}, "unpaired_electrons": {"-1": 1, "-2": 0}, "capture_of_a_carrier": {"charge_before": -1, "captures": "electron", "zero_phonon_line_eV": 5.41, "relaxation_energy_eV": 3.07, "mean_phonon_energy_meV": 21, "huang_rhys_factor": 145.9, "classical_barrier_to_nonradiative_capture_eV": 0.45, "emission_peak_if_radiative_eV": 2.34, "emission_width_at_300_K_eV": 0.96}}, "structure": {"cell": {"a": 4.122, "c": 15.965}, "sites": [["Ba", "4e", 0, 0, 0.3496], ["Zn", "2a", 0, 0, 0], ["F", "4c", 0, 0.5, 0], ["F", "4d", 0, 0.5, 0.25], ["F", "4e", 0, 0, 0.1212]], "relaxed_in": "r²SCAN", "starting_structure": "a calculated one from the Materials Project"}, "ground_state": {"method": "r²SCAN", "program": "our DFT code", "energy_above_hull_meV_per_atom": 4, "magnetic_order": "none"}, "notes_on_the_results": {"notes": ["Aligned by the mean electrostatic potential, HSE06's valence-band top lies 1.30 eV below r²SCAN's, and its conduction-band bottom 0.38 eV above r²SCAN's, whose gap is 5.65 eV with the supercell's settings. Unless it is said below, a deep level stays put while those edges move, so its depth changes by that edge's shift.", "The level (0/−1) isn't given: a further hole may well be held like the one before it, but this method can't show how deeply. At the level (−1/−2) the hole is localised on a single F (one with 3 Ba neighbours). Its energy is taken from the orbital that it empties, in the distorted cell with that orbital filled, since r²SCAN would spread it out, and moves with the valence-band top from r²SCAN to HSE06. It isn't known whether the defect can turn positive.", "At a charge of −2, its 12 nearest F (at first 2.60 to 3.16 Å away) move about 0.2 Å outwards. At a charge of −1 the defect has the localised hole. 94% of its orbital is on one F. The F's 3 bonds to Ba, of 2.51 Å, lengthen by between 0.45 and 0.91 Å. The F moves 1.41 Å relative to those neighbours.", "At a charge of 0 it or the atoms near it can rearrange, but the best such structure that was found misses being stable by 0.42 eV where it comes nearest: one F atom nearby moves 1.4 Å towards the site, and then has 1 F at 1.52 Å, while one other F atom moves 1.1 Å towards the site.", "These energies put the crystal 4 meV per atom above its competing phases of other formulas, which is within the functional's error, so it is taken as level with them, which narrows the chemical potentials' range or fixes them.", "At a charge of −1 the defect can capture an electron from the conduction-band bottom, which frees 5.41 eV. The atoms then move, by 8.7 amu^½ Å in mass-weighted distance, and give 3.07 eV to phonons, so the emission peaks at 2.34 eV. Of that relaxation, 0.62 eV is the correction for the cell's size, mostly for the ions' polarisation beyond it. The motion and its forces are only those within the cell. By the forces that set off that motion, the phonons' mean energy is 21 meV, and so the Huang–Rhys factor is 146. That makes the band 0.60 eV wide at half its height in the cold, and 0.96 eV at 300 K. The two states' parabolas cross 0.45 eV up, which is the classical barrier to capture without light. Any error in HSE06's gap passes into these energies. Stiff modes rule the phonons' mean energy, so the Huang–Rhys factor is a lower bound. The electron is taken from its band's edge, though by this method it first traps itself in this crystal, by 1.12 eV, which would lower the zero-phonon line by as much. In our tests in GaN, this method's emission peaks were 0.15 to 0.9 eV too low.", "At a charge of +2 and 0 at least one starting structure didn't settle, or rearranged the whole cell, and is left out. At a charge of 0 or above, the vacancy's holes can bond the anions around it in many ways. So further starting structures brought those anions together, or moved one towards the empty site. The most promising new structures, if any, were also relaxed in r²SCAN, and count where it finds them clearly lower. A still lower one isn't ruled out.", "These further numbers aren't settled. By r²SCAN's own states, at 0 and −2, without the trapped one, (0/−2) lies 0.83 eV above the valence-band top.", "By this method a hole also traps itself in the perfect crystal, by 1.17 eV, so no more than the rest of its depth binds it to the defect.", "These numbers aren't settled, and are only for information. With the Fermi level at the valence-band top, the formation energy came out at 3.17 eV or less at a charge of 0. A bound isn't a run's energy, but that of the next charge with a weakly bound carrier added.", "F₂ is taken as no richer than at 1000 K and 1 bar, and all else is at 0 K. With the Fermi level less than 4.71 eV below the conduction-band bottom its energy is below zero, so it would form until it had pushed the Fermi level back.", "Only the nearest neighbours are listed, so longer bonds may be left out. HSE06 often makes so wide a gap too narrow, by a few tenths of an eV or, in the widest, by over 2 eV, so levels may lie further from one edge or both than is given, and one just inside the true gap may be missed. The edges' error also passes into the formation energies of charged states, and of those with a shallow or localised carrier.", "Another form of this crystal is 5 meV per atom lower, so this one may be unstable to a distortion that this supercell can't hold."]}, "run_times": {"this_property": ["Our DFT code, r²SCAN single point (9 atoms, 64 k-points): 5 s on 4 vCPUs (AMD EPYC).", "Our DFT code, HSE06 single point with band energies (9 atoms, 75 k-points, bands at 1 k-point): 26 s on 16 vCPUs (AMD EPYC).", "Our DFT code, r²SCAN single point with band energies (9 atoms, 147 k-points, bands at 4 k-points): 6 s on 4 vCPUs (AMD EPYC).", "Our DFT code, r²SCAN DFPT Γ-point phonons, permittivity and Born charges with their ground state (9 atoms, 64 k-points, further k-points of its own for the field's response): 30 s on 4 vCPUs (AMD EPYC).", "pydefect, finite-size charge corrections, 23 runs: 2 to 4 s each on 4 vCPUs, summing to 56 s.", "Its runs, timed or not, include those on the perfect crystal, and any on an element, but not those behind its hull of competing phases."]}}